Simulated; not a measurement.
{"material": "amorphous SiO₂/largely crystalline HfO₂ with an oxide layer of 75% Ca and 25% Ra", "family": "dipole layers between amorphous silica and largely crystalline hafnia", "design": {"dopant": "Ca", "codopant": "Ra", "share": 25}, "added_cations_1e14_per_cm2": {"Ca": 5.44, "Ra": 1.81}, "method": "Learned potentials made this structure. NEP89 quenched the two films, and PET-MAD relaxed them, and then, with every mass set to 25 u, melted the middle of the stack at 5000 K, held it at 3200 K for 4.5 ps, cooled it to 1400 K in 9 ps and then to 100 K, and relaxed it. r²SCAN at 500 eV (PAW, Γ point, dipole correction) then relaxed it for up to 12 steps, towards 0.12 eV/Å. Atoms tagged 0 stayed where the potentials put them, and those tagged 2 moved as one body. The undoped stacks' and crystalline oxides' values were calculated beforehand in the DFT code, with the same PAW files. A threshold shift is the vacuum step of a blank, which is the same stack with a layer of HfO₂, less this stack's.", "check_against_measurements": "This method missed its check: for six elements, differences between mean shifts were 0.32 V off, where 0.25 was allowed and predicting no change gives 0.44. That supports a large change's direction, and not its size. The other quantities are unchecked. No measured shift was compared for Ca. No measured shift was compared for Ra.", "limits": "There is no silicon channel, gate metal or fixed charge, and the layer was put at the interface by hand. The potentials have no explicit long-range electrostatics. PET-MAD's energies favour large dipoles more than r²SCAN's do, so it probably exaggerates differences between layers. The slab's free faces can set its gap. The melt's height is fixed by an assumed volume for each oxide, which the added thickness mostly repeats.", "note": "This is one small glass. Its step scatters from glass to glass by 0.6 to 1.2 V, depending on the layer, so only the mean of many is a prediction. A state's shares are as the DFT code divides it among the atoms, and another division would give other shares.", "zero_of_the_shifts": "The blank only adds HfO₂ to HfO₂, which should shift nothing, yet its vacuum step lies 0.26 ± 0.05 V from that of the stack with no layer, for an unknown cause. So the zero of these shifts is unsure by about that much, and those from the blank were mostly more negative than the measured ones.", "threshold_shift_of_all_cells_V": {"mean": -1.107, "standard_error": 0.083, "cells": 127, "mean_from_the_stack_with_no_layer": -0.846}, "r2SCAN": {"vacuum_step_hafnia_less_silica_eV": 1.042, "slab_gap_eV": 3.037, "highest_filled_state_shares": {"O": 0.93, "Si": 0.0, "Hf": 0.05, "Ca": 0.0, "Ra": 0.02}, "lowest_empty_state_shares": {"O": 0.69, "Si": 0.22, "Hf": 0.0, "Ca": 0.09, "Ra": 0.0}, "threshold_shift_V": -2.737, "largest_force_left_eV_per_angstrom": 0.309, "dopants": {"Ca": {"effective_coordination_number": 4.6, "oxygen_bond_angstrom": 2.339, "share_of_its_oxygens_on_Si": 0.79, "share_of_its_oxygens_on_Hf": 0.33}, "Ra": {"effective_coordination_number": 6.63, "oxygen_bond_angstrom": 2.772, "share_of_its_oxygens_on_Si": 0.5, "share_of_its_oxygens_on_Hf": 0.75}}, "Si_O_Si_bridges": 40, "oxygens_on_one_Si": 16, "O_O_bonds": 0}, "structure_from_the_learned_potentials": {"cell_angstrom": [10.5, 10.5, 29.0], "elements": "O O O O O Si Si O O O O O O O Si O O Si O O O Si Si Si Si O O Si O O O Si O Si O O O O O O O Si O O O Si O Si O O Si Si O O Si O Si O O Si Si O O O Si O Si O O Si O Si O O O O Hf Hf O Hf Hf O O O O O O O O Hf O O Hf Hf O Hf O Hf Hf O O O Hf O Hf Hf O Hf O Hf O O O O Hf O Hf Hf O Hf O Hf O Hf O O O O O O O O O O O O O O O Hf Hf Hf O O O O Ca Ca Ca Ca O O O O Ra Ca O O Ra Ca", "tags": "0001000011000001111000010111010011111001001001101011111011010011100111102112122122111112222121222111112112221121221212221112111222121122212121121111111111111111", "positions_angstrom": [[8.595, 2.858, 5.282], [7.49, 2.323, 7.593], [4.572, 2.184, 7.877], [2.606, 2.472, 11.85], [8.938, 7.068, 8.534], [7.246, 3.088, 6.184], [4.482, 1.883, 6.288], [7.182, 4.684, 6.466], [5.174, 10.491, 12.674], [5.188, 10.293, 9.253], [0.291, 10.341, 7.947], [3.583, 8.041, 5.831], [9.866, 8.601, 6.241], [5.073, 6.066, 6.395], [10.054, 2.414, 5.885], [2.151, 5.141, 12.982], [10.325, 5.37, 14.26], [4.698, 1.347, 9.327], [0.758, 2.94, 13.658], [5.875, 2.416, 5.604], [7.478, 7.368, 6.432], [3.532, 6.531, 6.435], [8.811, 2.454, 8.515], [5.956, 6.658, 14.425], [6.568, 6.095, 6.969], [9.078, 3.752, 9.47], [3.114, 0.871, 9.638], [2.046, 1.983, 13.253], [2.935, 6.519, 7.955], [3.177, 4.723, 10.071], [10.207, 0.818, 5.547], [3.209, 9.513, 6.418], [1.352, 0.493, 13.219], [8.08, 9.348, 11.266], [1.658, 10.088, 15.564], [0.875, 8.309, 13.492], [9.137, 1.202, 9.43], [2.65, 5.409, 5.621], [6.499, 6.269, 8.59], [5.372, 1.995, 10.709], [4.184, 0.282, 6.043], [2.167, 3.931, 6.162], [0.722, 5.47, 9.451], [8.343, 9.506, 8.06], [10.048, 2.59, 7.495], [7.714, 6.866, 9.595], [7.302, 0.297, 11.187], [9.527, 10.202, 8.957], [8.62, 5.958, 10.657], [0.786, 3.398, 5.458], [4.739, 9.607, 13.969], [1.685, 9.567, 14.005], [9.519, 9.446, 10.378], [3.259, 8.677, 10.609], [0.656, 4.53, 13.194], [2.064, 4.099, 7.796], [3.628, 9.7, 9.501], [3.232, 9.085, 13.617], [1.741, 9.798, 5.823], [9.867, 4.955, 10.26], [8.673, 8.107, 7.265], [3.147, 9.31, 8.02], [8.341, 8.97, 12.744], [4.822, 5.948, 13.45], [7.199, 2.174, 14.738], [3.262, 2.797, 5.757], [2.335, 5.307, 8.867], [7.237, 8.165, 10.408], [10.44, 4.411, 11.672], [6.143, 1.092, 11.975], [7.818, 0.732, 15.111], [0.245, 10.005, 6.357], [3.817, 2.688, 23.651], [4.952, 2.702, 19.952], [3.182, 2.146, 14.398], [1.376, 2.687, 23.711], [8.876, 0.788, 19.574], [2.525, 4.436, 23.286], [9.025, 7.936, 21.697], [1.012, 9.561, 18.483], [10.436, 6.186, 22.187], [9.066, 9.692, 23.647], [4.922, 6.132, 20.019], [5.702, 6.159, 15.982], [2.351, 2.66, 19.661], [2.404, 6.208, 19.974], [8.473, 3.165, 14.826], [9.065, 2.691, 23.65], [6.624, 2.689, 23.704], [2.524, 0.936, 23.285], [6.305, 0.939, 21.886], [7.575, 6.186, 19.867], [7.771, 4.438, 23.278], [3.544, 4.449, 19.607], [1.375, 9.685, 23.71], [10.438, 2.688, 22.181], [9.028, 0.945, 21.693], [0.895, 2.775, 18.281], [3.659, 0.87, 19.576], [4.876, 9.777, 20.022], [2.139, 4.613, 18.005], [9.913, 2.743, 19.947], [2.524, 7.935, 23.287], [4.777, 4.517, 17.969], [1.028, 6.261, 18.551], [5.186, 6.189, 22.177], [6.301, 4.439, 21.887], [7.772, 7.938, 23.279], [7.743, 7.335, 17.663], [5.987, 2.831, 17.894], [3.777, 0.939, 21.699], [10.141, 6.14, 20.044], [6.625, 6.189, 23.703], [3.818, 9.691, 23.657], [8.706, 7.872, 19.451], [3.776, 7.942, 21.7], [3.69, 7.981, 19.575], [7.774, 0.939, 23.277], [1.053, 0.938, 21.895], [10.44, 9.686, 22.18], [1.47, 2.444, 16.399], [8.802, 4.569, 19.537], [2.23, 7.872, 18.024], [5.187, 2.688, 22.178], [6.082, 2.706, 15.842], [10.255, 7.906, 18.105], [10.22, 0.879, 18.037], [1.051, 4.439, 21.9], [1.377, 6.186, 23.718], [3.82, 6.189, 23.654], [7.403, 4.391, 18.024], [6.625, 9.689, 23.705], [10.151, 4.552, 17.987], [10.228, 9.652, 20.063], [9.022, 4.444, 21.694], [3.773, 4.442, 21.697], [9.066, 6.188, 23.658], [7.783, 9.619, 19.339], [1.053, 7.933, 21.898], [3.05, 1.042, 16.184], [5.186, 9.689, 22.181], [6.147, 6.226, 18.22], [4.527, 1.37, 17.669], [6.302, 7.94, 21.888], [4.979, 7.839, 18.076], [2.385, 9.625, 19.929], [1.682, 2.61, 9.922], [4.134, 4.148, 12.047], [9.362, 7.188, 13.236], [10.017, 1.544, 15.237], [2.261, 0.61, 18.012], [6.53, 2.173, 13.14], [7.434, 1.726, 18.622], [7.504, 6.362, 14.15], [3.344, 4.872, 15.631], [8.483, 5.128, 15.808], [4.569, 10.442, 15.327], [5.656, 8.314, 14.291], [6.66, 9.636, 16.881], [2.767, 7.297, 12.288]]}, "structure_after_r2SCAN": {"cell_angstrom": [10.5, 10.5, 29.0], "elements": "O O O O O Si Si O O O O O O O Si O O Si O O O Si Si Si Si O O Si O O O Si O Si O O O O O O O Si O O O Si O Si O O Si Si O O Si O Si O O Si Si O O O Si O Si O O Si O Si O O O O Hf Hf O Hf Hf O O O O O O O O Hf O O Hf Hf O Hf O Hf Hf O O O Hf O Hf Hf O Hf O Hf O O O O Hf O Hf Hf O Hf O Hf O Hf O O O O O O O O O O O O O O O Hf Hf Hf O O O O Ca Ca Ca Ca O O O O Ra Ca O O Ra Ca", "tags": "0001000011000001111000010111010011111001001001101011111011010011100111102112122122111112222121222111112112221121221212221112111222121122212121121111111111111111", "positions_angstrom": [[8.595, 2.858, 5.282], [7.49, 2.323, 7.593], [4.572, 2.184, 7.877], [2.215, 2.478, 11.23], [8.938, 7.068, 8.534], [7.246, 3.088, 6.184], [4.482, 1.883, 6.288], [7.182, 4.684, 6.466], [5.184, 10.3, 12.286], [5.39, 10.22, 8.982], [0.291, 10.341, 7.947], [3.583, 8.041, 5.831], [9.866, 8.601, 6.241], [5.073, 6.066, 6.395], [10.054, 2.414, 5.885], [2.056, 4.767, 12.828], [10.303, 5.068, 14.219], [4.811, 1.227, 9.224], [0.507, 2.578, 13.212], [5.875, 2.416, 5.604], [7.478, 7.368, 6.432], [3.532, 6.531, 6.435], [8.811, 2.454, 8.515], [5.857, 6.399, 13.996], [6.568, 6.095, 6.969], [9.004, 3.779, 9.397], [3.331, 0.632, 9.68], [1.815, 1.75, 12.613], [2.935, 6.519, 7.955], [3.257, 5.021, 10.103], [10.207, 0.818, 5.547], [3.209, 9.513, 6.418], [1.351, 0.211, 12.258], [8.205, 9.279, 11.287], [1.357, 9.996, 14.678], [0.864, 7.992, 12.713], [9.217, 1.217, 9.419], [2.65, 5.409, 5.621], [6.499, 6.269, 8.59], [5.507, 1.899, 10.529], [4.184, 0.282, 6.043], [2.167, 3.931, 6.162], [0.698, 5.464, 9.404], [8.343, 9.506, 8.06], [10.048, 2.59, 7.495], [7.703, 6.868, 9.592], [7.473, 0.246, 11.164], [9.527, 10.202, 8.957], [8.581, 5.933, 10.601], [0.786, 3.398, 5.458], [4.618, 9.339, 13.491], [1.568, 9.336, 13.19], [9.61, 9.413, 10.332], [3.731, 8.344, 10.396], [0.546, 4.245, 13.075], [2.064, 4.099, 7.796], [3.912, 9.514, 9.42], [3.148, 8.832, 13.024], [1.741, 9.798, 5.823], [9.846, 4.945, 10.201], [8.673, 8.107, 7.265], [3.147, 9.31, 8.02], [8.537, 8.839, 12.725], [4.743, 5.687, 13.013], [7.037, 2.003, 14.497], [3.262, 2.797, 5.757], [2.335, 5.307, 8.867], [7.284, 8.18, 10.401], [10.254, 4.47, 11.649], [6.186, 0.97, 11.814], [7.564, 0.508, 14.726], [0.245, 10.005, 6.357], [3.466, 2.41, 23.126], [4.614, 2.418, 19.453], [3.0, 1.884, 13.706], [1.024, 2.409, 23.186], [8.618, 0.519, 19.058], [2.173, 4.158, 22.761], [8.674, 7.658, 21.172], [0.711, 9.264, 17.971], [10.085, 5.908, 21.662], [8.714, 9.414, 23.122], [4.577, 5.862, 19.524], [5.594, 5.875, 15.531], [2.015, 2.305, 19.051], [2.063, 5.933, 19.459], [8.352, 2.917, 14.644], [8.714, 2.413, 23.125], [6.272, 2.411, 23.179], [2.172, 0.658, 22.76], [5.953, 0.661, 21.361], [7.254, 5.942, 19.411], [7.419, 4.16, 22.753], [3.206, 4.173, 19.099], [1.024, 9.407, 23.185], [10.087, 2.41, 21.656], [8.676, 0.667, 21.168], [0.553, 2.598, 17.729], [3.319, 0.55, 19.008], [4.547, 9.5, 19.466], [1.809, 4.336, 17.518], [9.609, 2.488, 19.418], [2.173, 7.657, 22.762], [4.487, 4.269, 17.534], [0.712, 6.002, 18.024], [4.835, 5.911, 21.652], [5.949, 4.161, 21.362], [7.42, 7.66, 22.754], [7.462, 7.064, 17.196], [5.686, 2.566, 17.507], [3.426, 0.661, 21.174], [9.826, 5.89, 19.522], [6.273, 5.911, 23.178], [3.466, 9.413, 23.132], [8.402, 7.619, 18.947], [3.424, 7.664, 21.175], [3.359, 7.7, 19.051], [7.422, 0.661, 22.752], [0.701, 0.66, 21.37], [10.088, 9.408, 21.655], [1.282, 2.146, 15.929], [8.487, 4.334, 19.063], [1.924, 7.587, 17.512], [4.835, 2.41, 21.653], [5.832, 2.534, 15.466], [9.953, 7.648, 17.573], [10.007, 0.609, 17.498], [0.699, 4.161, 21.375], [1.026, 5.908, 23.193], [3.469, 5.911, 23.129], [7.093, 4.123, 17.6], [6.274, 9.411, 23.18], [9.806, 4.333, 17.472], [9.91, 9.383, 19.545], [8.671, 4.166, 21.17], [3.422, 4.164, 21.172], [8.714, 5.91, 23.133], [7.493, 9.365, 18.88], [0.701, 7.655, 21.373], [2.812, 0.782, 15.589], [4.835, 9.411, 21.656], [5.854, 5.964, 17.754], [4.194, 1.201, 17.138], [5.951, 7.662, 21.363], [4.649, 7.534, 17.563], [2.037, 9.367, 19.448], [1.486, 1.899, 9.401], [4.02, 3.799, 11.881], [9.372, 6.843, 12.984], [9.797, 1.123, 14.864], [2.141, -0.012, 17.289], [6.393, 2.123, 12.915], [7.16, 1.44, 18.126], [7.407, 6.118, 13.71], [3.228, 4.574, 15.242], [8.263, 4.925, 15.537], [4.345, 10.184, 14.818], [5.54, 8.058, 13.833], [6.283, 9.429, 16.522], [2.881, 6.828, 11.863]]}, "run_times": ["melt and quench of 2 cells with the learned potential PET-MAD, 64 runs (160 atoms): 3,443 to 6,582 s each on 4 vCPUs (AMD EPYC, Intel Xeon).", "r²SCAN relaxation, 127 runs (160 atoms): 231 to 2,718 s each on 16 vCPUs (AMD EPYC, Intel Xeon).", "HSE06 single point, 4 runs (160 atoms): 812 to 946 s each on 16 vCPUs (Intel Xeon)."]}